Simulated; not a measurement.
{"formula": "Mg2CoNpO6", "space_group": "R3", "property": "magnetic ground state among collinear orders", "method": {"name": "r²SCAN+U (U = 2.3 eV on Co)", "program": "dft", "known_error": "On oxides and halides with a U in our tests, it told rightly whether a magnet has a net moment or is an antiferromagnet in 158 of 184, missed measured ordered moments by 0.3 μB on average, and gave an order to 10 of 11 that really have none."}, "notes": ["The moments are spins alone, and a site's is that within a sphere whose radius is about 0.4 of its atom's shortest bond.", "The values with spin–orbit coupling rest on a further run, with no atom moved and the spins started along c. All the others leave it out. A small change in an actinide's spin doesn't show that the coupling matters little.", "A partly filled 5f shell has several states in r²SCAN, and a calculation can end in one that is up to 0.1 eV per atom above the lowest, with another gap and another ranking of the magnetic orders.", "The moments on neptunium are the spins alone, without the orbital moment, which opposes the spin and is usually as large or larger. The real moments on neptunium, and their order, may be quite different, or they may vanish.", "r²SCAN puts the filled 5f levels of neptunium too high and the empty ones too low, so the real gap may be much wider than r²SCAN's, as it was by 1.5 to 2 eV in our tests of three dioxides.", "With spin–orbit coupling a gap in r²SCAN+U is usually too narrow, so it needn't be nearer the real one than the gap without."], "caution": "Some of these results are doubtful; see the notes after them.", "structure": {"cell": {"a": 5.276, "c": 14.198}, "sites": [["Mg", "3a", 0, 0, 0], ["Mg", "3a", 0, 0, 0.4938], ["Co", "3a", 0, 0, 0.2063], ["Np", "3a", 0, 0, 0.7001], ["O", "9b", 0.0312, 0.358, 0.7703], ["O", "9b", 0.0337, 0.6682, 0.2723]], "relaxed_in": "r²SCAN+U (U = 2.3 eV on Co)", "starting_structure": "a calculated one from the Alexandria database"}, "values": {"magnetic_order": "ferromagnetic", "kind_of_order_is_decided_in_this_method": true, "net_moment_μB_per_formula_unit": 4.0, "magnetisation_T": 0.41, "site_moments_μB": {"Co": 2.58, "Np": 1.12}, "with_spin_orbit": {"sizes_of_spin_moments_μB": {"Co": 2.58, "Np": 1.03}, "net_spin_moment_μB_per_formula_unit": 3.94}, "without_it_on_the_same_k_points": {"sizes_of_spin_moments_μB": {"Co": 2.58, "Np": 1.12}, "net_spin_moment_μB_per_formula_unit": 4.0}, "list_of_orders": [{"order": "parallel spins", "energy_meV_per_magnetic_atom": 0}, {"order": "spins opposed in 1/6 of the Co–Np pairs at 3.80 Å and 1/6 at 3.91 Å", "energy_meV_per_magnetic_atom": 4.3}, {"order": "spins opposed in 1/3 of the Co–Np pairs at 3.80 Å and 1/3 at 3.91 Å", "energy_meV_per_magnetic_atom": 8.0}, {"order": "spins opposed in none of the Co–Np pairs at 3.80 Å and all at 3.91 Å", "energy_meV_per_magnetic_atom": 9.4}, {"order": "spins opposed in all of the Co–Np pairs at 3.80 Å and none at 3.91 Å", "energy_meV_per_magnetic_atom": 15.7}, {"order": "Co opposed to Np (spins opposed in all of the Co–Np pairs at 3.80 Å and all at 3.91 Å)", "energy_meV_per_magnetic_atom": 23}]}, "ground_state": {"method": "r²SCAN+U", "program": "dft", "energy_above_hull_meV_per_atom": 39}, "notes_on_the_results": {"notes": ["By their coarse meshes of k-points, the list's energies can be several meV off.", "This is the lowest state found from ten collinear starts. The list's distances and energies, per Co or Np atom, are from rougher runs with fewer k-points, on the structure relaxed from parallel spins. With the full k-points, and relaxed only where that promised a gain, the best other state of short period (spins opposed in 1/3 of the pairs at 3.80 Å and 1/3 at 3.91 Å) lies 8.0 meV per Co or Np atom higher. An order that turns over less often, as with two layers up and two down, or unevenly, as with one spin in four, lies closer to parallel spins, at +4.3 meV per Co or Np atom with the full k-points, but isn't counted as the best other state. The list leaves out further states, from +11.6 up.", "The electrons with a U may settle in several states, and this is the lowest that a search found in this cell."]}}